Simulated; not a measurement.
{"formula": "HgTe", "space_group": "P3_221", "property": "point defect", "of": {"defect": "I on Te's site"}, "method": {"name": "r²SCAN+rVV10 supercell at one k-point, searched from several starting structures in PBEsol, corrected for its size, and set against HSE06's band edges", "program": "VASP 6.6.1, with our DFT code for the band edges and the permittivity, and pydefect 0.10.1 for the correction", "known_error": "Twenty donors' levels were 0.15 eV from measured ones on average, but the seven deeper than 0.1 eV were 0.4 off and the worst 1.4; formation energies were 0.5 eV off for Schottky and Frenkel pairs, nearly all in halides, and a like calculation of neutral oxygen vacancies was 0.8 eV off."}, "notes": ["Charges from +1 to −1 were calculated, in a supercell of 54 atoms whose images lie 13.0 Å apart. There, at one mean-value k-point, away from Γ, VASP relaxed nine defect structures with PBEsol, and then, with r²SCAN+rVV10, the best at each charge that the defect held. A relaxation stops, often at its first step in the second functional, once it is predicted to gain under 4 meV more in the first or 8 meV in the second, and that gain is counted. One that runs out of steps may have up to 50 meV left. The size correction (after Kumagai and Oba) uses a static permittivity of 28 to 42 by axis.", "I₂ is taken as no richer than at 1000 K and 1 bar, and all else is at 0 K.", "The remaining notes are on the crystal's structure and ground state.", "Without spin–orbit coupling, a narrow gap in r²SCAN+rVV10 of a compound of Sb, Te, Hg or Tl can be too wide as well as too narrow."], "caution": "Some of these results are doubtful; see the notes after them.", "values": {"host_band_gap_eV": 0.95, "stable_charges": [1, -1], "further_charges_may_be_stable": true, "transition_levels": [{"charges": "+1/-1", "above_valence_band_eV": 0.93, "below_conduction_band_eV": 0.03}], "formation_energy_with_fermi_level_at_valence_band_top_eV": {"+1": 0.17, "-1": 2.02}, "formation_energy_with_fermi_level_in_mid_gap_eV": 0.65, "growth_for_these_energies": {"favours_the_defect": "most", "chemical_potentials_from_elements_at_0_K_eV": {"I": -1.06, "Te": -0.3}, "in_equilibrium_with": ["elemental Hg", "I₂ gas at 1000 K and 1 bar"]}}, "structure": {"cell": {"a": 4.558, "c": 10.284}, "sites": [["Hg", "3a", 0.3374, 0, "2/3"], ["Te", "3b", 0.4695, 0, "1/6"]], "relaxed_in": "r²SCAN+rVV10", "starting_structure": "a calculated one from the Materials Project"}, "ground_state": {"method": "r²SCAN+rVV10", "program": "our DFT code", "energy_above_hull_meV_per_atom": 9, "magnetic_order": "none"}, "notes_on_the_results": {"notes": ["Aligned by the mean electrostatic potential, HSE06's valence-band top lies 0.18 eV below r²SCAN+rVV10's, and its conduction-band bottom 0.11 eV above r²SCAN+rVV10's, whose gap is 0.66 eV with the supercell's settings. These values leave out spin–orbit coupling, which narrows the ground state's gap by 0.04 eV. Unless it is said below, a deep level stays put while those edges move, so its depth changes by that edge's shift.", "The level (+1/−1) takes more than one electron at once, but there the charge 0 lies 0.02 eV higher by a hydrogen-like estimate, so near that a negative U isn't shown.", "At a charge of +1, it has 4 Hg at 2.97 to 3.48 Å, where Te had 4 Hg at 2.73 to 3.19 Å, and lies 0.3 Å off the site. At a charge of −1, it has 6 Hg at 3.09 to 3.63 Å, where Te had 5 Hg at 2.73 to 3.63 Å, and lies 0.3 Å off the site, and one Hg atom has moved 0.8 Å off its site.", "The level (+1/−1) lies so near the conduction-band bottom that the charge −1 may not be stable. Only the nearest neighbours are listed, so longer bonds may be left out.", "The remaining notes are on the crystal's structure and ground state.", "The crystal lies 9 meV per atom above another structure of this formula, a measured one (COD 1537778) in space group F-43m."]}, "run_times": {"this_property": ["Our DFT code, r²SCAN single point, 2 runs (6 atoms): 9 s (75 k-points) and 18 s (243 k-points) on 4 vCPUs (Intel Xeon Platinum 8488C).", "Our DFT code, r²SCAN single point with band energies, 3 runs (6 atoms, 144 k-points): from 12 s (bands at 18 k-points) to 29 s (bands at 113 k-points) on 4 vCPUs, summing to 59 s.", "Our DFT code, HSE06 single point with band energies (6 atoms, 108 k-points, bands at 4 k-points): 56 s on 16 vCPUs (AMD EPYC).", "Our DFT code, r²SCAN DFPT Γ-point phonons, permittivity and Born charges with their ground state (6 atoms, 144 k-points, 576-point k-mesh for the density and further k-points of its own for the field's response): 76 s on 16 vCPUs (AMD EPYC).", "pydefect, finite-size charge corrections, 8 runs: 2 to 3 s each on 4 vCPUs (AMD EPYC), summing to 21 s.", "Its runs, timed or not, include those on the perfect crystal, and any on an element, but not those behind its hull of competing phases."]}}